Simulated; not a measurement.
{"formula": "Ba8Bi4O17", "space_group": "Cm", "property": "second-order optical susceptibility", "method": {"name": "r²SCAN perturbation theory to third order, for the electrons at low frequency with the ions held", "program": "The DFT code, with our own scripts for the figures over directions", "known_error": "In our tests on CdTe, ZnGeP₂, GaAs and ZnO, whose gaps in r²SCAN are under 1.5 eV, the largest entries were 1.2, 1.2, 1.35 and 3.2 times those measured with infrared light (ZnO's by Zu et al., arXiv:2304.14532), and a smaller entry was far rougher."}, "notes": ["The response has local fields but no excitons, and keeps r²SCAN's own gap, which is about 1.3 eV on its k-mesh, though a mesh can miss the band edges.", "d is half of χ⁽²⁾, in Voigt's notation with x along a, y along b and z normal to both. Symmetry, and Kleinman's at low frequency, gives the entries that aren't listed, and all change sign in the inverted crystal.", "A powder's d is Kurtz and Perry's root mean square over orientations, which ignores phase matching. The largest d is a size, without its sign.", "Where a cation has a lone pair, as Pb, Bi and Sn can, r²SCAN can greatly overstate the polar distortion, as it did in PbTiO₃ and Sn₂P₂S₆.", "The tests that give the known error had no compound of Bi.", "The values leave out spin–orbit coupling.", "The remaining notes are on the crystal's structure and ground state.", "The gap in r²SCAN is typically 20 to 30% too narrow, by our tests."], "caution": "Some of these results are doubtful; see the notes after them.", "values": {"powder_d_pm_per_V": 27.2, "largest_d_with_pump_and_harmonic_polarised_alike_pm_per_V": 53.9, "light_polarised_for_that_d": "at θ = 52° from z and φ = 180° from x", "d_pm_per_V": {"d13": 31.2, "d33": 23.2, "d11": 20.2, "d31": -18.7, "d12": -7.98, "d32": 5.2}, "refractive_indices_for_light_polarised": {"at θ = 87° from z and φ = 180° from x": 2.195, "along b": 2.209, "at θ = 3° from z and φ = 0° from x": 2.298}, "miller_ratio_pm_per_V": 0.427}, "structure": {"cell": {"a": 19.806, "b": 8.801, "c": 6.284, "beta": 107.25}, "sites": [["Ba", "2a", 0, 0, 0], ["Ba", "2a", 0.3643, 0, 0.3025], ["Ba", "4b", 0.0205, 0.2381, 0.5123], ["Ba", "4b", 0.1906, 0.2364, 0.1719], ["Ba", "4b", 0.3287, 0.2563, 0.7841], ["Bi", "2a", 0.1789, 0, 0.654], ["Bi", "2a", 0.514, 0, 0.0137], ["Bi", "2a", 0.6747, 0, 0.6546], ["Bi", "2a", 0.8414, 0, 0.3322], ["O", "2a", 0.0905, 0, 0.7785], ["O", "2a", 0.1115, 0, 0.3263], ["O", "2a", 0.25, 0, 0.9777], ["O", "2a", 0.2663, 0, 0.5262], ["O", "2a", 0.459, 0, 0.6763], ["O", "2a", 0.5704, 0, 0.3655], ["O", "2a", 0.6081, 0, 0.94], ["O", "2a", 0.7398, 0, 0.4317], ["O", "2a", 0.7791, 0, 0.9841], ["O", "2a", 0.8899, 0, 0.6787], ["O", "2a", 0.9431, 0, 0.3055], ["O", "4b", 0.1758, 0.2428, 0.6555], ["O", "4b", 0.331, 0.2674, 0.3357], ["O", "4b", 0.4657, 0.1975, 0.0676]], "relaxed_in": "r²SCAN", "starting_structure": "a calculated one from the Alexandria database"}, "ground_state": {"method": "r²SCAN", "program": "dft", "energy_above_hull_meV_per_atom": 10, "magnetic_order": "none"}, "notes_on_the_results": {"notes": ["Miller's ratio is the powder's d over the cube of the mean linear susceptibility. The run bounds its own numerical error at 0.01 pm/V in an entry of d.", "A vibration at Γ is imaginary, at 63i cm⁻¹, so in r²SCAN the crystal would distort, unless zero-point motion or heat holds it. The values are for the structure as it stands."]}, "run_times": {"this_property": ["r²SCAN DFPT Raman tensors and χ⁽²⁾ with their ground state (29 atoms, 36 k-points, 96-point k-mesh for the density and further k-points of its own for the field's response): 15 min on 16 vCPUs (Intel Xeon)."]}}